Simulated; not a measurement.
{"formula": "V2Pt9Au", "space_group": "P4/mmm", "property": "plasma frequency and Fermi velocity", "method": {"name": "r²SCAN", "program": "The DFT code and BoltzTraP2 26.3.1", "known_error": "In our tests on 28 metals, its plasma frequencies missed the measured ones by 13% in the median and were mostly too high, most of all in the magnets Fe and FeSn, at 1.7 and 2.6 times the measured."}, "notes": ["BoltzTraP2 interpolated the bands from 728 irreducible k-points. The sums over the Fermi surface are at 300 K, without spin–orbit coupling. The plasma frequency is Drude's, unscreened. All electrons are taken to have one mean free path λ, which isn't calculated. Correlations that make electrons heavier are left out.", "These are the figures of the magnetic order that is given, and can change much with that order.", "The remaining notes are on the crystal's structure and ground state.", "r²SCAN can give a metal moments that are too large, or that the real one lacks, and can choose the wrong order."], "structure": {"cell": {"a": 3.904, "c": 11.903}, "sites": [["V", "2g", 0, 0, 0.3293], ["Pt", "1c", 0.5, 0.5, 0], ["Pt", "2e", 0, 0.5, 0.5], ["Pt", "2h", 0.5, 0.5, 0.339], ["Pt", "4i", 0, 0.5, 0.1779], ["Au", "1a", 0, 0, 0]], "relaxed_in": "r²SCAN", "starting_structure": "a calculated one from the Alexandria database"}, "values": {"plasma_frequency_eV": 3.98, "rms_fermi_velocity_1e5_m_per_s": 3.0, "resistivity_times_mean_free_path_1e-16_ohm_m2": 10.5, "lowest_plasma_frequency_eV": 2.09, "highest_plasma_frequency_eV": 4.65, "resistivity_times_mean_free_path_along_best_axis_1e-16_ohm_m2": 7.99, "resistivity_times_mean_free_path_along_worst_axis_1e-16_ohm_m2": 27.6}, "ground_state": {"method": "r²SCAN", "program": "dft", "energy_above_hull_meV_per_atom": 9, "magnetic_order": "antiferromagnetic"}, "notes_on_the_results": {"notes": ["The plasma frequency is 4.65 eV in the ab plane and 2.09 along c, with a root mean square of 3.98. On their own k-mesh, these sums have 1.02 states per eV and atom at the Fermi level.", "The resistivity times λ is 7.99 × 10⁻¹⁶ Ω m² in the ab plane and 27.6 along c, with a harmonic mean of 10.5."]}, "run_times": {"this_property": ["r²SCAN single point with band energies, 8 runs (12 atoms, 486 k-points, spin-polarised): from 25 s (bands at 126 k-points) to 98 s (bands at 320 k-points) on 16 vCPUs (AMD EPYC), summing to 8.2 min.", "BoltzTraP2, band interpolation and Boltzmann transport, 4 runs (12 atoms, 22 bands): from 7 s (56 irreducible k-points) to 12 s (728 irreducible k-points) on 4 vCPUs (Intel Xeon), summing to 38 s.", "Together these used 2.2 vCPU-hours."]}}